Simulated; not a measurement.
{"formula": "Pd3CuAl", "space_group": "Cmcm", "property": "orbital make-up of the electronic states", "method": {"name": "r²SCAN, with Löwdin's projections of the states", "program": "our DFT code", "known_error": "In our tests on 61 crystals, our DFT code and VASP agreed within 0.05 eV on a centre and 1 point on a share nine times in ten, but another choice of orbitals often changes a share by 10 to 60% of itself, and typically moves a centre by 0.1 eV, or by 0.3 for an early metal's d and 0.7 for a metal's p."}, "notes": ["Our DFT code projects the states on free atoms' orbitals, made orthogonal by Löwdin's method, and our own script averages over energy, so counts and shares are approximate.", "A shell's centre is the mean energy of the middle 80% of its filled states, over all its element's atoms, and its marks are the means around their 10% and 90% points. Its count includes its share of the bonds, so a formally empty shell has one too.", "Energies are from the Fermi level, and states are counted down to −12 eV, or −17 for Al 3p. A shell may have gaps between its marks, so its centre is a mean and needn't be a level. Weight in a distant band can pull a mark far out, and the centre too.", "Densities of states are of both spins, and are converged to about 5%, except beside narrow peaks and in dips. Those at the Fermi level are averaged over about 0.1 eV, so beside a steep edge they take in its tail.", "The rest of the states lies in shells that aren't named, such as most elements' outer s, or in no orbital, as between the atoms. Most metals' empty p shells aren't projected on, so their neighbours' counts and shares take in part of that weight."], "structure": {"cell": {"a": 4.102, "b": 16.448, "c": 4.099}, "sites": [["Pd", "4c", 0, 0.059, 0.25], ["Pd", "4c", 0, 0.2502, 0.25], ["Pd", "4c", 0, 0.4404, 0.25], ["Cu", "4c", 0, 0.8477, 0.25], ["Al", "4c", 0, 0.6508, 0.25]], "relaxed_in": "r²SCAN", "starting_structure": "a calculated one from the Alexandria database"}, "values": {"filled_shells": {"Pd 4d": {"electrons_per_atom": 9.4, "centre_eV": -3.18, "lower_mark_eV": -5.1, "upper_mark_eV": -1.2}, "Cu 3d": {"electrons_per_atom": 9.7, "centre_eV": -2.56, "lower_mark_eV": -4.4, "upper_mark_eV": -1.4}, "Al 3p": {"electrons_per_atom": 2.1, "centre_eV": -4.19, "lower_mark_eV": -6.4, "upper_mark_eV": -1.0}}, "states_at_the_fermi_level_per_eV_per_atom": 0.27, "mean_states_per_eV_per_atom_in_ranges_from_the_fermi_level": {"−1.5 to 0 eV": 0.84, "−0.3 to 0 eV": 0.26, "0 to 0.3 eV": 0.28, "0 to 1.5 eV": 0.31}, "shares_at_the_fermi_level_percent": {"Pd 4d": 42, "Al 3p": 23, "Cu 3d": 9, "the rest": 26}, "states_at_the_fermi_level_per_eV_per_atom_of_its_element": {"Pd 4d": 0.19, "Cu 3d": 0.12, "Al 3p": 0.3}}, "ground_state": {"method": "r²SCAN", "program": "our DFT code", "energy_above_hull_meV_per_atom": 3, "magnetic_order": "none"}, "notes_on_the_results": {"notes": ["Within 1.5 eV of the Fermi level the density of states, per eV and atom and averaged over about 0.1 eV, is highest (1.65) at −1.40 eV. Within 1.5 eV of the Fermi level it is lowest (0.25) at −0.30 eV."]}, "run_times": {"this_property": ["Our DFT code, r²SCAN single point with density of states (10 atoms, 9×9×9 k-mesh, 4,624-point k-mesh for the density of states): 44 s on 16 vCPUs (AMD EPYC)."]}}